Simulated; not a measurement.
{"formula": "RbAtCl4", "space_group": "I4/mcm", "property": "spin–orbit splittings at the band edges", "method": {"name": "r²SCAN with spin–orbit coupling", "program": "dft", "known_error": "In our tests on 11 semiconductors with no atom heavier than tellurium, r²SCAN's split-off energies were typically 5% under the measured ones (in Carrier and Wei, arXiv:cond-mat/0403409), while its gaps are usually too narrow, and its spin splittings have had only one test against measurement (Sakano et al., arXiv:1205.3005)."}, "notes": ["The bands, and so the gap, were made self-consistent with spin–orbit coupling, with no atom moved.", "The crystal has an inversion, which with time reversal keeps every level twofold, so no band's spins are split.", "Coordinates of k are in the reciprocal axes of the conventional cell.", "The remaining notes are on the crystal's structure and ground state.", "Nearly all the compounds of At from which the hull is built are copies of like elements' compounds, so a missing competing phase is likelier than usual.", "Spin–orbit coupling, left out unless a result names it, is strong in At. In our r²SCAN tests it raised four astatides' formation energies by 0.2 eV per At atom, lowered KAtF₄'s by as much, and narrowed the astatides' gaps by up to 0.9 eV.", "The gap of a halide in r²SCAN+rVV10 is typically 25 to 35% too narrow, by our tests."], "values": {"r²SCAN_gap_without_the_coupling_eV": 2.59, "r²SCAN_gap_with_the_coupling_eV": 2.58, "valence_top_at": "Γ", "conduction_bottom_at": "zone-boundary point k = (0, 0, 1)", "valence_spin_splitting_meV": 0, "valence_spin_splitting_coefficient_α_eV_Å": 0, "conduction_spin_splitting_meV": 0, "conduction_spin_splitting_coefficient_α_eV_Å": 0}, "structure": {"cell": {"a": 7.653, "c": 13.932}, "sites": [["Rb", "4a", 0, 0, 0.25], ["At", "4d", 0, 0.5, 0], ["Cl", "16l", 0.1704, 0.6704, 0.1299]], "relaxed_in": "r²SCAN+rVV10", "starting_structure": "a guess, made by putting other elements into another crystal's structure, with its cell estimated from like compounds, by learned potentials and a fit to DFT's volumes"}, "ground_state": {"method": "r²SCAN+rVV10", "program": "dft", "energy_above_hull_meV_per_atom": 0, "magnetic_order": "none"}, "notes_on_the_results": {"notes": ["Without the coupling, neither edge is a threefold level that lies clear of the other bands, so no split-off energy is given."]}, "run_times": {"this_property": ["r²SCAN single point, 2 runs (12 atoms): 10 s (3×3×3 k-mesh) and 11 s (5×5×5 k-mesh) on 4 vCPUs.", "r²SCAN single point with band energies, 2 runs (12 atoms, 3×3×3 k-mesh): 28 s (bands at 31 k-points) and 35 s (bands at 42 k-points) on 4 vCPUs (Intel Xeon).", "r²SCAN+SOC single point with band energies (12 atoms, 3×3×3 k-mesh, with a search for the band edges over many further k-points): 2.6 min on 16 vCPUs (Intel Xeon).", "Together these used 47 vCPU-minutes."]}}